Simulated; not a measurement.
{"formula": "LaAsS3", "space_group": "Pna2_1", "property": "surface energy and band edges", "of": {"face": "(0 1 0)", "termination": "S, with 2 S at 1.17 Å beneath it as cut"}, "method": {"name": "r²SCAN on a slab, with HSE06 for the band edges that are marked so", "program": "dft", "known_error": "In our tests on ten faces, ionisation energies were on average 0.4 eV off in HSE06 and 0.8 in r²SCAN, and up to 1.1 and 1.7 too low (MgO), and seven faces' affinities 0.3 and 0.4 eV off on average, and up to 0.9 and 1.2; the surface energy is untested."}, "notes": ["The cut isn't flat, but goes round some atoms.", "The cut breaks 11.1 La–S (2.86 to 3.27 Å) bonds per nm², for the two new faces together.", "The slab is bare and stoichiometric. A learned potential (PET-OMat) chose its cut and starting positions, from which r²SCAN relaxed it, with its middle held. A reconstruction may have been missed.", "The remaining notes are on the crystal's structure and ground state.", "The gap in r²SCAN is typically 20 to 30% too narrow, by our tests."], "caution": "The crystal's structure or ground state is in some doubt; see the notes after the results.", "structure": {"cell": {"a": 7.515, "b": 6.637, "c": 9.602}, "sites": [["La", "4a", 0.1109, 0.0406, 0], ["As", "4a", 0.0415, 0.5381, 0.2138], ["S", "4a", 0.0327, 0.3591, 0.4955], ["S", "4a", 0.1695, 0.8214, 0.3019], ["S", "4a", 0.2017, 0.8502, 0.6826]], "relaxed_in": "r²SCAN", "starting_structure": "a calculated one from the Alexandria database", "slab": {"atoms": 60, "thickness_A": 19.9, "surface_cell": {"a": 7.52, "b": 9.6, "gamma": 90.0}}}, "values": {"surface_energy_J_per_m2": 0.56, "ionisation_energy_eV": 5.8, "electron_affinity_eV": 4.41, "ionisation_energy_hse06_eV": 6.03, "electron_affinity_hse06_eV": 4.24, "gap_at_face_eV": 1.39, "tensile_surface_stress_averaged_over_directions_N_per_m": 0.4, "outer_atoms_move_out_from_slab_middle_A": {"S": -0.14}}, "ground_state": {"method": "r²SCAN", "program": "dft", "energy_above_hull_meV_per_atom": 39, "magnetic_order": "none"}, "notes_on_the_results": {"notes": ["Another cut of this face gives 0.49 J/m².", "The remaining notes are on the crystal's structure and ground state.", "Another structure of this formula, one built by analogy with a form of LaAsO₃, in space group P2_1/m, lies 33 meV per atom below the crystal."]}, "run_times": {"this_property": ["The learned potential PET-OMat, first guess at the structure, which DFT may not use (20 atoms): 13 s on 4 vCPUs (AMD EPYC).", "The learned potential PET-OMat, screening and relaxations of candidate slabs, 4 runs (at most 128 atoms): from 72 s (1 face) to 9.0 min (14 faces) on 16 vCPUs (AMD EPYC), summing to 14 min.", "r²SCAN single point, 22 runs: from 13 s (40 atoms, 6 k-points, cell with vacuum) to 9.0 min (120 atoms, 25 k-points, cell with vacuum) on 16 vCPUs (AMD EPYC), summing to 29 min.", "r²SCAN single point, 8 runs: from 21 s (20 atoms, 36 k-points) to 36 s (40 atoms, 4 k-points, cell with vacuum) on 4 vCPUs (AMD EPYC), summing to 4.0 min.", "r²SCAN single point (120 atoms, 40 k-points, cell with vacuum): 4.1 min on 32 vCPUs (AMD EPYC).", "r²SCAN relaxation in a fixed cell, 10 runs (cell with vacuum): from 29 s (40 atoms, 6 k-points, 7 steps) to 5.1 min (120 atoms, 4 k-points, 9 steps) on 16 vCPUs (AMD EPYC), summing to 15 min.", "r²SCAN single point with band energies, 5 runs (cell with vacuum): from 84 s (60 atoms, 12 k-points, bands at 14 k-points) to 7.7 min (120 atoms, 9 k-points, bands at 14 k-points) on 16 vCPUs (AMD EPYC), summing to 14 min.", "r²SCAN single point with band energies, 2 runs (20 atoms, bands at 1 k-point): 14 s (16 k-points) and 24 s (36 k-points) on 4 vCPUs (AMD EPYC).", "HSE06 single point with band energies (20 atoms, 36 k-points, bands at 1 k-point): 25 s on 32 vCPUs (AMD EPYC).", "HSE06 single point, 5 runs (cell with vacuum): from 53 s (40 atoms, 4 k-points) to 7.9 min (80 atoms, 4 k-points) on 16 vCPUs (AMD EPYC), summing to 13 min.", "Together these used 25 vCPU-hours.", "These runs were for 7 cuts of its faces together."]}}